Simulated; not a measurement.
{"material": "amorphous Si₇₆Sr₂₄ oxide", "nominal_atomic_percent": {"O": 63.77, "Si": 27.54, "Sr": 8.7}, "how_its_cells_were_made": "The learned potential PET-MAD-S 1.6 cooled 6 melts of about 101 atoms (starting temperature 3600 to 4500 K) at 80 to 99 K/ps, with its pressure corrected to DFT's, to 45% of their starting temperature, and then to 300 K in a few ps. VASP, in r²SCAN+rVV10 without spin, then relaxed each glass's atoms and volume at 0 K. Springs kept the hot anions from pairing. So fast a quench leaves more disorder than a real glass has, and the composition may really crystallise or unmix.", "cell": "Number 2 of 6. One cell's values scatter about the glass's.", "atoms_in_the_cell": {"O": 65, "Si": 28, "Sr": 9}, "structure": {"method": "A learned potential's quench, last relaxed in r²SCAN+rVV10 by our DFT code.", "cubic_cell_side_angstrom": 11.245, "positions_angstrom": {"O": [[9.85, 3.09, 2.66], [2.76, 0.41, 9.96], [9.13, 7.85, 5.78], [5.56, 10.73, 5.43], [3.78, 0.26, 7.33], [8.46, 3.11, 7.97], [7.41, 2.41, 1.72], [4.03, 5.08, 8.95], [7.71, 3.06, 4.25], [2.75, 2.71, 3.47], [7.73, 7.02, 3.75], [3.23, 9.42, 5.71], [2.19, 2.99, 6.17], [6.73, 9.94, 8.15], [6.62, 5.7, 8.68], [3.72, 6.34, 6.71], [5.26, 0.42, 9.52], [4.64, 0.99, 2.38], [11.16, 5.1, 11.11], [10.95, 6.03, 3.02], [7.82, 0.62, 9.75], [8.8, 5.46, 10.17], [5.9, 8.02, 5.74], [9.53, 0.76, 0.37], [11.17, 7.78, 7.28], [2.26, 8.72, 11.0], [1.42, 7.37, 4.49], [7.68, 9.58, 4.45], [6.32, 3.7, 6.45], [2.26, 2.63, 8.85], [5.54, 4.86, 11.08], [2.5, 7.16, 8.91], [5.99, 3.25, 9.06], [2.38, 9.79, 2.14], [10.79, 5.75, 5.63], [3.77, 9.48, 9.05], [0.33, 2.28, 4.49], [1.63, 4.93, 7.83], [6.94, 11.05, 0.88], [0.37, 10.38, 0.41], [5.98, 5.04, 4.11], [11.22, 10.42, 6.44], [0.6, 1.67, 10.79], [11.21, 2.8, 7.69], [5.17, 2.48, 4.44], [3.3, 0.61, 4.75], [1.5, 4.7, 4.21], [9.14, 5.97, 7.61], [5.03, 7.5, 10.9], [9.83, 8.47, 3.29], [2.99, 2.68, 0.16], [9.51, 0.79, 4.01], [9.45, 6.86, 1.11], [7.99, 4.9, 2.37], [0.23, 1.12, 2.13], [5.32, 9.11, 3.37], [1.24, 9.51, 8.65], [3.54, 5.91, 1.37], [0.49, 8.04, 1.56], [8.02, 7.78, 9.12], [9.87, 9.69, 8.56], [10.37, 7.58, 10.1], [5.97, 6.52, 1.9], [8.74, 9.6, 10.91], [6.74, 1.28, 7.46]], "Si": [[1.46, 3.33, 7.62], [8.2, 11.11, 11.16], [3.97, 10.81, 5.84], [2.19, 1.9, 10.28], [6.67, 0.15, 8.65], [3.85, 11.11, 8.89], [11.21, 9.38, 7.64], [10.46, 7.37, 2.25], [6.9, 5.89, 3.01], [8.16, 6.18, 8.87], [10.06, 6.22, 10.98], [9.25, 8.71, 9.68], [6.04, 9.27, 4.79], [2.38, 8.66, 9.4], [5.5, 4.76, 9.46], [1.71, 3.15, 4.65], [10.07, 6.82, 6.59], [2.95, 5.88, 8.0], [3.99, 1.63, 3.67], [6.93, 2.88, 7.73], [10.54, 1.76, 3.32], [4.91, 6.25, 0.64], [8.58, 8.24, 4.33], [6.27, 3.6, 4.84], [1.41, 9.26, 1.01], [11.13, 0.63, 0.62], [0.58, 6.04, 4.41], [8.24, 3.35, 2.68]], "Sr": [[7.06, 0.47, 3.24], [9.8, 1.25, 6.48], [3.89, 7.16, 4.53], [4.73, 9.55, 1.14], [1.77, 4.47, 1.38], [5.45, 2.12, 0.33], [5.49, 7.94, 8.07], [9.98, 3.2, 9.76], [1.26, 9.8, 4.38]]}}, "density": {"method": "The volume that VASP's r²SCAN+rVV10 gave after the learned potential's quench.", "known_error": "It was 4% from the measured density (root mean square) in 45 oxide glasses and dense films.", "g_per_cm3": 3.05}, "thermal_conductivity": {"method": "Calculated by the harmonic theory of Allen and Feldman, in r²SCAN+rVV10 without spin, by our plane-wave PAW DFT code. That relaxed the cell's atoms again at its volume, to 0.003 eV/Å, and found its force constants by perturbation theory, at 500 eV and Γ. They were interpolated to 4×4×4 wavevectors, with the long-ranged forces of the Born charges. A mode's diffusivity sums its couplings to the others by the heat flux, and we gave that sum's delta function a Gaussian's standard deviation of 1.3 meV, which is four spacings of the lower half of the modes. The modes have Bose–Einstein statistics, and the structure is frozen at every temperature. Anharmonicity, the long free paths of sound waves, any electrons' heat and a film's interfaces are left out.", "known_error": "It usually reads low, and it failed its check on films. For about 55 bulk oxide glasses at room temperature, it gave a median 0.8 of the measured value, and 0.65 to 1.1 for eight in ten. About a quarter of those were measured as diffusivities, which we multiplied by our own heat capacities. For 19 oxide and nitride films the median was 0.8 too, but that range was 0.5 to 1.6, and it predicted the changes between one laboratory's films no better than assuming none. In–Zn and In–Ga–Zn oxides read 0.45 to 0.75, and no oxide of Hf or Zr could be checked. Other temperatures are nearly unchecked, and the cold values can be much lower still, as Si₃N₄'s was at 100 K.", "at_300_k_w_per_m_k": 0.78, "along_x_y_and_z_at_300_k_w_per_m_k": [0.792, 0.707, 0.843], "by_temperature_w_per_m_k": {"100 K": 0.41, "150 K": 0.55, "200 K": 0.649, "250 K": 0.724, "300 K": 0.78, "400 K": 0.861, "500 K": 0.912, "600 K": 0.946}}, "dielectric_response": {"method": "Perturbation theory in r²SCAN+rVV10 by our DFT code, on a shifted 2×2×2 mesh, with the ions' part from the harmonic modes at Γ. One soft mode can dominate that part in a cell.", "known_error": "These weren't themselves checked against measurements. In 356 oxide cells both constants were a median 2% above those of a method in VASP, whose static constant erred by about 25% against measured oxides. That one was 1.6 to 1.8 times too high for five of nine films with much La or Zr, and only 0.4 to 0.6 of the four highest measured constants, those of Nb₂O₅, SrTa₂O₆, LaLuO₃ and a bismuth borate.", "electronic_dielectric_constant": 2.5, "static_dielectric_constant": 6.5, "mean_born_charges_e": {"O": -1.71, "Si": 3.18, "Sr": 2.43}}, "run_times": ["r²SCAN+rVV10 relaxation, perturbation theory with a field and Allen–Feldman sums in our DFT code (102 atoms): 454 s on 16 vCPUs (AMD EPYC)."]}